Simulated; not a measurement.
{"material": "amorphous La₂Si₂O₇", "defect": "Ce in place of La", "method": "These results are calculated by density functional theory, in the hybrid HSE06 unless a key names another functional. The film is modelled by 6 periodic cells, with no surface, which were chosen from 8 for a low energy, a wide gap and few dangling bonds. First the learned potential PET-MAD-S 1.6 quenched them from the melt at about 70 K/ps, with springs to keep hot anions from pairing. r²SCAN then aged each by keeping whichever of over 100 local disturbances lowered it, and r²SCAN+rVV10 relaxed it to zero stress. Plain r²SCAN then relaxed its atoms once more. Each site is a random La atom of a cell. The film only relaxes about the defect, and isn't melted or annealed with it, so an impurity that was there during growth may be bonded otherwise. Our plane-wave PAW DFT code relaxed each charge at fixed volume and spin, first in r²SCAN (500 eV) from distorted starts and from the neighbouring charges' structures, and then in HSE06 (450 eV) from the best of those, at Γ. Spin–orbit coupling and zero-point motion are left out. Charged cells have Kumagai and Oba's correction, and vertical levels that of Gake et al., both in our own code, with the film's dielectric constants from perturbation theory in r²SCAN, at Γ in one to three of its cells.", "known_error": "In our tests, mostly on vacancies, H and main-group guests in oxides and nitrides, a site's thermodynamic level in HSE06 moved by 0.05 eV in VASP at the same structures (root mean square), by 0.2 in a cell four times as large, and by 0.2 with 60% more starts, which moved a mean of six sites by 0.1. Most hardly moved, and a few by 1 eV or more. Those starts moved HSE06's vertical levels by 0.4 eV, and formation energies in both HSE06 and r²SCAN by 0.2, apart from two sites in Si₃N₄. Where we compared them, HSE06's gaps of such cells lay from about 1.5 eV under measured ones (SiO₂ and AlN) to about 1 over (Nb₂O₅), so whether a level near an edge is in a real film's gap isn't settled.", "check_against_measurements": "In HSE06, eleven vertical levels in amorphous oxides were 0.9 eV from measured absorption, photoemission and detrapping energies (root mean square), which misses our bar of 0.6, though an absorption also has the attraction that these leave out. The error in a change was 1.2 eV, against 2.1 for predicting none. HSE06's thermodynamic levels in two silicate glasses failed against redox potentials in melts: under 80% of pairs were in order, and changes were worse than predicting none. A melt compensates each charge and these cells don't, and the errors follow the defect's charge, by about 1 eV for each unit.", "definitions": "A level is the Fermi level at which two relaxed charges are equal in energy, whatever barrier lies between them. A vertical level keeps the atoms of its first charge, and has no attraction between electron and hole. Each method's edges are its own highest filled and lowest empty levels of the same cell with nothing added. They can be tail states, and they and the film's own traps can lie on the miscoordinated atoms that a fast quench leaves. U is the level at which a charge gains an electron less that at which it loses one. It is given only at sites where every carrier is on or beside the defect, and the spin on the Ce changes in both steps with no bond between anions made or broken, so its mean needn't be the difference of the mean levels. A carrier counts as spread if under about half of it lies in a sphere of 15 atoms' volume. So small a cell can't hold a shallow, hydrogen-like state. A state with no unpaired electron is spin-restricted. Each method has its own state of each charge, which is the lowest that it found, except that one with a spread carrier has to be 0.7 eV lower to count, and one with a carrier trapped elsewhere 0.5 eV. Charges that weren't tried can be lower, as the film itself can trap further carriers. A bond is any contact within 0.45 Å of the covalent radii's sum that no third atom bridges at over 80°. Formation energies have the Fermi level at the method's own valence edge, and exchange atoms with fcc Ce and double hcp La. They leave out what the glass itself gained, where undoing the defect shows a gain. If the Ce held all the change, its formal valence would be the charge plus 3. An atom's spin or share is that in its Voronoi cell.", "charges_tried": ["+1", "0", "−1"], "site": "3 of 6", "place_angstrom": [0.75, 3.51, 7.18], "bonds_of_the_La_that_was_there_in_r2scan": "O at 2.31, O at 2.39, O at 2.40, O at 2.48, O at 2.54, O at 2.72, O at 2.73 Å", "the_host_cells_atoms_by_number_of_bonds_in_r2scan": {"La": {"6": 5, "7": 5, "8": 8, "9": 2}, "O": {"2": 6, "3": 41, "4": 23}, "Si": {"4": 20}}, "structure_before_relaxing_made_from_the_r2scan_host": {"lattice_angstrom": [[11.81, 0.289, 0.08], [0.31, 12.136, 0.123], [0.08, 0.119, 11.095]], "positions_angstrom": {"La1": [2.9, 0.61, 9.01], "La2": [9.07, 11.28, 7.89], "La3": [2.31, 6.81, 6.13], "La4": [4.66, 9.2, 4.37], "La5": [11.25, 7.56, 8.66], "La6": [0.6, 5.82, 1.47], "La7": [6.81, 10.69, 10.8], "La8": [9.57, 10.45, 2.65], "La9": [7.9, 5.48, 3.85], "La10": [0.97, 10.53, 6.26], "La11": [8.56, 6.99, 11.6], "La12": [9.14, 1.71, 4.58], "La13": [5.06, 5.18, 8.79], "La14": [9.19, 1.2, 11.03], "La15": [0.87, 11.96, 1.95], "La16": [2.43, 9.13, 9.3], "La17": [5.68, 0.38, 2.59], "La18": [8.43, 3.97, 7.58], "La19": [3.41, 3.12, 1.04], "O20": [3.61, 7.03, 4.22], "O21": [7.1, 0.71, 9.63], "O22": [8.94, 7.86, 9.38], "O23": [3.94, 8.6, 0.26], "O24": [1.64, 11.87, 4.22], "O25": [6.65, 7.6, 4.76], "O26": [5.0, 1.09, 6.69], "O27": [6.82, 0.6, 4.6], "O28": [8.92, 9.14, 4.76], "O29": [3.34, 6.92, 8.65], "O30": [2.51, 10.79, 0.04], "O31": [4.67, 9.29, 6.69], "O32": [6.91, 8.97, 8.21], "O33": [2.03, 9.01, 4.79], "O34": [6.86, 9.89, 3.4], "O35": [3.17, 5.23, 2.19], "O36": [11.98, 10.16, 3.12], "O37": [2.94, 4.69, 10.07], "O38": [4.77, 1.83, 10.42], "O39": [10.56, 5.8, 10.9], "O40": [9.24, 3.58, 9.91], "O41": [4.37, 11.6, 4.32], "O42": [10.91, 11.25, 0.69], "O43": [5.34, 5.19, 3.84], "O44": [10.7, 5.78, 3.21], "O45": [1.29, 7.5, 2.7], "O46": [10.44, 9.49, 6.88], "O47": [10.03, 0.85, 8.82], "O48": [5.5, 2.84, 2.14], "O49": [9.65, 4.89, 5.37], "O50": [5.05, 7.22, 2.17], "O51": [1.03, 3.55, 1.19], "O52": [6.73, 11.1, 6.85], "O53": [10.39, 2.67, 6.82], "O54": [5.1, 10.7, 8.98], "O55": [7.32, 4.92, 1.54], "O56": [7.09, 2.51, 0.25], "O57": [8.72, 7.52, 6.82], "O58": [2.34, 10.97, 8.01], "O59": [1.3, 5.56, 8.09], "O60": [6.45, 3.23, 8.85], "O61": [10.83, 12.27, 6.54], "O62": [1.3, 6.91, 10.31], "O63": [0.58, 4.98, 5.29], "O64": [9.18, 10.7, 10.1], "O65": [11.88, 3.7, 9.9], "O66": [11.14, 1.9, 0.81], "O67": [4.91, 10.83, 1.3], "O68": [2.7, 1.45, 5.34], "O69": [0.65, 1.19, 7.76], "O70": [4.4, 5.44, 6.44], "O71": [7.17, 6.17, 8.38], "O72": [11.66, 9.65, 9.78], "O73": [9.96, 8.83, 0.77], "O74": [7.87, 11.76, 1.43], "O75": [10.86, 7.32, 5.41], "O76": [6.65, 8.42, 11.42], "O77": [1.23, 8.38, 7.42], "O78": [2.95, 1.18, 2.58], "O79": [3.14, 2.72, 7.54], "O80": [4.57, 3.16, 5.2], "O81": [2.78, 9.71, 2.43], "O82": [7.78, 1.22, 6.79], "O83": [5.24, 6.3, 10.8], "O84": [10.06, 0.36, 3.17], "O85": [8.05, 2.83, 2.81], "O86": [6.83, 4.41, 5.77], "O87": [8.32, 7.65, 2.77], "O88": [1.84, 1.67, 10.84], "O89": [10.46, 5.19, 8.32], "Si90": [5.71, 10.0, 7.66], "Si91": [2.77, 0.45, 4.03], "Si92": [7.58, 8.55, 3.9], "Si93": [3.86, 2.16, 6.22], "Si94": [6.98, 3.34, 1.68], "Si95": [10.54, 10.11, 10.84], "Si96": [2.23, 5.96, 9.38], "Si97": [3.55, 10.04, 1.01], "Si98": [6.31, 2.08, 9.98], "Si99": [10.89, 1.29, 7.54], "Si100": [7.85, 7.6, 8.21], "Si101": [5.18, 7.51, 0.56], "Si102": [0.5, 2.51, 0.08], "Si103": [10.47, 4.58, 9.84], "Si104": [1.49, 8.96, 3.25], "Si105": [4.2, 6.11, 3.05], "Si106": [10.94, 5.74, 4.8], "Si107": [9.76, 8.39, 5.94], "Si108": [5.27, 4.61, 5.38], "Si109": [6.45, 0.54, 6.17], "Ce110": [0.75, 3.51, 7.18]}}, "gap_in_hse06_ev": 5.94, "gap_in_r2scan_ev": 4.68, "levels": [{"charges": "+1/0", "above_valence_edge_in_hse06_ev": 1.94, "below_conduction_edge_in_hse06_ev": 4.0, "above_valence_edge_in_r2scan_ev": 1.64}, {"charges": "0/−1", "above_valence_edge_in_hse06_ev": 5.25, "below_conduction_edge_in_hse06_ev": 0.68, "above_valence_edge_in_r2scan_ev": 4.34, "notes_on_hse06": ["Here a carrier lies mainly on the film's atoms beyond the defect's first neighbours at charge −1, in a trap that the film has anyway or that the defect made."]}], "vertical_levels": [{"from_charge": "+1", "to_charge": "0", "above_valence_edge_in_hse06_ev": 3.34, "below_conduction_edge_in_hse06_ev": 2.6}, {"from_charge": "0", "to_charge": "+1", "above_valence_edge_in_hse06_ev": 0.56, "below_conduction_edge_in_hse06_ev": 5.38}], "states_in_hse06": [{"charge": "+1", "unpaired_electrons": 0, "lowest_of_the_charges_tried_at_fermi_levels": "below 1.94 eV", "formation_energy_in_r2scan_ev": -1.44, "correction_included_in_hse06_ev": 0.13, "bonds_of_the_added_Ce": "O at 2.16, O at 2.20, O at 2.20, O at 2.36, O at 2.39, O at 2.53, O at 2.57 Å", "unpaired_electrons_tried_in_either_method": [0], "starts": {"HSE06": 1, "r²SCAN": 6}, "largest_force_ev_per_angstrom": 0.036, "relaxed_positions_of_atoms_that_moved_over_0.15_angstrom": {"O26": [5.04, 1.24, 6.7], "O28": [9.04, 8.99, 4.65], "O44": [10.88, 5.65, 3.36], "O63": [0.47, 4.73, 5.57], "O69": [0.67, 1.36, 7.84], "O73": [9.79, 8.88, 0.78], "O75": [10.93, 7.2, 5.56], "O79": [2.97, 2.74, 7.47], "O80": [4.39, 3.25, 5.17], "O87": [8.29, 7.47, 2.74], "Si106": [10.91, 5.62, 4.95], "Ce110": [0.71, 3.52, 7.39]}}, {"charge": "0", "unpaired_electrons": 1, "carriers": "on or beside the defect", "lowest_of_the_charges_tried_at_fermi_levels": "above 1.94 eV and below 5.25 eV", "formation_energy_in_r2scan_ev": 0.2, "bonds_of_the_added_Ce": "O at 2.27, O at 2.35, O at 2.36, O at 2.47, O at 2.52, O at 2.69, O at 2.72 Å", "atoms_with_most_spin": [{"atom": "Ce110", "spin": 0.99}], "unpaired_electrons_tried_in_either_method": [1], "starts": {"HSE06": 1, "r²SCAN": 9}, "largest_force_ev_per_angstrom": 0.045}, {"charge": "−1", "unpaired_electrons": 2, "carriers": "some trapped elsewhere in the film", "lowest_of_the_charges_tried_at_fermi_levels": "above 5.25 eV", "formation_energy_in_r2scan_ev": 4.54, "correction_included_in_hse06_ev": 0.12, "bonds_of_the_added_Ce": "O at 2.27, O at 2.35, O at 2.36, O at 2.45, O at 2.46, O at 2.65, O at 2.73 Å", "atoms_with_most_spin": [{"atom": "Ce110", "spin": 0.99}, {"atom": "La12", "spin": 0.35, "from_the_added_atom_angstrom": 5.0, "bonds": "O at 2.20, O at 2.46, O at 2.58, O at 2.61, O at 2.74, O at 2.90 Å"}, {"atom": "La8", "spin": 0.13, "from_the_added_atom_angstrom": 7.9, "bonds": "O at 2.31, O at 2.46, O at 2.51, O at 2.52, O at 2.54, O at 2.54, O at 2.75 Å"}], "other_minima": [{"uncorrected_energy_over_this_in_hse06_ev": 0.62, "unpaired_electrons": 2, "carriers": "on or beside the defect"}], "unpaired_electrons_tried_in_either_method": [2], "starts": {"HSE06": 2, "r²SCAN": 10}, "largest_force_ev_per_angstrom": 0.028, "relaxed_positions_of_atoms_that_moved_over_0.15_angstrom": {"La9": [8.01, 5.25, 3.83], "La12": [9.1, 1.49, 4.6], "O27": [6.6, 0.75, 4.62], "O28": [9.03, 8.89, 4.6], "O34": [6.95, 9.76, 3.34], "O49": [9.68, 4.98, 5.51], "O72": [11.58, 9.53, 9.88], "O73": [9.75, 8.85, 0.82], "O75": [11.0, 7.3, 5.53], "O84": [10.17, 0.44, 2.99], "O87": [8.19, 7.36, 2.75], "Si92": [7.59, 8.38, 3.86]}}]}